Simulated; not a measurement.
{"formula": "SrIr4SnP2", "space_group": "P4/mmm", "property": "plasma frequency and Fermi velocity", "method": {"name": "r²SCAN", "program": "The DFT code and BoltzTraP2 26.3.1", "known_error": "In our tests on 28 metals, its plasma frequencies missed the measured ones by 13% in the median and were mostly too high, most of all in the magnets Fe and FeSn, at 1.7 and 2.6 times the measured."}, "notes": ["BoltzTraP2 interpolated the bands from 324 irreducible k-points. The sums over the Fermi surface are at 300 K, without spin–orbit coupling. The plasma frequency is Drude's, unscreened. All electrons are taken to have one mean free path λ, which isn't calculated. Correlations that make electrons heavier are left out."], "values": {"plasma_frequency_eV": 3.53, "rms_fermi_velocity_1e5_m_per_s": 5.35, "resistivity_times_mean_free_path_1e-16_ohm_m2": 22.3, "lowest_plasma_frequency_eV": 2.45, "highest_plasma_frequency_eV": 3.95, "resistivity_times_mean_free_path_along_best_axis_1e-16_ohm_m2": 18.4, "resistivity_times_mean_free_path_along_worst_axis_1e-16_ohm_m2": 38.5}, "structure": {"cell": {"a": 4.065, "c": 8.952}, "sites": [["Sr", "1a", 0, 0, 0], ["Ir", "4i", 0, 0.5, 0.2992], ["Sn", "1b", 0, 0, 0.5], ["P", "2h", 0.5, 0.5, 0.1837]], "relaxed_in": "r²SCAN", "starting_structure": "a calculated one from the Alexandria database"}, "ground_state": {"method": "r²SCAN", "program": "dft", "energy_above_hull_meV_per_atom": 60, "magnetic_order": "none"}, "notes_on_the_results": {"notes": ["The plasma frequency is 3.95 eV in the ab plane and 2.45 along c, with a root mean square of 3.53. On their own k-mesh, these sums have 0.31 states per eV and atom at the Fermi level.", "The resistivity times λ is 18.4 × 10⁻¹⁶ Ω m² in the ab plane and 38.5 along c, with a harmonic mean of 22.3."]}, "run_times": {"this_property": ["r²SCAN single point with band energies, 2 runs (8 atoms, 294 k-points): 12 s (bands at 135 k-points) and 13 s (bands at 60 k-points) on 4 vCPUs (AMD EPYC).", "r²SCAN single point with band energies, 3 runs (8 atoms, 294 k-points): from 8 s (bands at 324 k-points) to 12 s (bands at 320 k-points) on 16 vCPUs, summing to 30 s.", "BoltzTraP2, band interpolation and Boltzmann transport, 3 runs (8 atoms, 6 bands): from 4 s (60 irreducible k-points) to 5 s (324 irreducible k-points) on 4 vCPUs (AMD EPYC), summing to 13 s.", "Together these used 11 vCPU-minutes."]}}